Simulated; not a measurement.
{"formula": "K2NaUBr6", "space_group": "P2_1/c", "property": "Bader charges", "method": {"name": "r²SCAN+U (U = 1 eV on uranium), with Bader's analysis of the density", "program": "our DFT code", "known_error": "In our tests on over 100 crystals, our DFT code's and VASP's mean charges of an element differed by 0.01 e in the median, and by about 0.3 e at most, in perchlorates, where our DFT code's match a calculation with all the electrons."}, "notes": ["A Bader charge is not an oxidation state: in a salt it's usually smaller, and in an alloy it also counts how the atoms share the space.", "Our own script averages the atoms' charges, and gives any maximum of the density on a bond between two like atoms of a non-metal or metalloid to those atoms.", "The values leave out spin–orbit coupling.", "The remaining notes are on the crystal's structure and ground state.", "The ground state's moments on uranium are the spins alone, without the orbital moments that spin–orbit coupling brings. The real moments on uranium, and their order, may be quite different, or they may vanish.", "In our tests on UO₂, CeO₂ and CeF₃, the gap in r²SCAN+U was about 1 to 3 eV too narrow (against the measured gaps in Chen and Kaltsoyannis, J. Phys. Chem. C 126, 11426, 2022; Lukens et al., Chemical Science, 2023; and Itoh et al., Journal of Luminescence, 2009).", "With spin–orbit coupling a gap in r²SCAN+U is usually too narrow, so it needn't be nearer the real one than the gap without.", "r²SCAN+U can choose the wrong magnetic order, or give one to a crystal that really has none."], "caution": "The crystal's structure or ground state is in some doubt; see the notes after the results.", "values": {"mean_charges_e": {"K": 0.87, "Na": 0.88, "U": 2.02, "Br": -0.77}, "mean_basin_volumes_Å3": {"K": 23.0, "Na": 9.8, "U": 22.7, "Br": 44.4}}, "structure": {"cell": {"a": 7.638, "b": 8.176, "c": 13.329, "beta": 123.71}, "sites": [["K", "4e", 0.214, 0.084, 0.7457], ["Na", "2a", 0, 0, 0], ["U", "2d", 0.5, 0, 0.5], ["Br", "4e", 0.132, 0.1915, 0.4422], ["Br", "4e", 0.2543, 0.6984, 0.439], ["Br", "4e", 0.3701, 0.0372, 0.2499]], "relaxed_in": "r²SCAN+U (U = 1 eV on uranium)", "starting_structure": "a calculated one from the Alexandria database"}, "ground_state": {"method": "r²SCAN+U", "program": "our DFT code", "energy_above_hull_meV_per_atom": 21, "magnetic_order": "ferromagnetic", "kind_of_order_is_decided_in_this_method": false}, "notes_on_the_results": {"notes": ["The remaining notes are on the crystal's structure and ground state.", "The magnetic order is undecided, since the lowest states are too close to rank with confidence. The spins lie 7.6 Å or more apart and hardly couple, so they would be paramagnetic at all but the lowest temperatures."]}, "run_times": {"this_property": ["Our DFT code, r²SCAN+U single point with Bader charges (20 atoms, 72 k-points, spin-polarised): 59 s on 16 vCPUs (Intel Xeon)."]}}